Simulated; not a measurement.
{"formula": "ScGa2Sn", "space_group": "P4/mmm", "property": "Mössbauer parameters", "of": {"nucleus": "119Sn"}, "method": {"name": "r²SCAN", "program": "dft", "known_error": "In our tests its isomer shifts missed 27 measured ones by 0.12 mm/s on average, and its splittings were typically a quarter off, and too large for tin(II)."}, "notes": ["The parameters are for atoms at rest. Velocities are for the γ ray of 23.87 keV. The splitting has the sign of eQVzz, for the excited level's tabulated quadrupole moment Q of −132 mb (Stone, IAEA, INDC(NDS)-0833, 2021).", "The isomer shift is against CaSnO₃ or SnO₂, from the density at the nucleus by a straight line that is fitted to the measured shifts of 27 sites. How well it ranks similar crystals hasn't been tested.", "Spin–orbit coupling is left out, which can move the gradients at and beside Sn. In our tests it moved some heavy elements' by next to nothing, and Bi's in Bi₂Se₃ by over half.", "The remaining notes are on the crystal's structure and ground state.", "r²SCAN puts grey tin, the reference for Sn, about 0.1 eV per atom too far below white tin, the metal (against the real difference in Mehl et al., arXiv:2010.07168). So a metal's formation energy can be about 0.1 eV too high for each Sn atom, as our fit to measured intermetallics also finds, with a wide scatter. That changes its energy above the hull only where elemental Sn is a competing phase."], "structure": {"cell": {"a": 4.332, "c": 4.149}, "sites": [["Sc", "1a", 0, 0, 0], ["Ga", "2e", 0, 0.5, 0.5], ["Sn", "1c", 0.5, 0.5, 0]], "relaxed_in": "r²SCAN", "starting_structure": "a calculated one from the Alexandria database"}, "values": {"sites": {"Sn": {"isomer_shift_mm_per_s": 2.09, "quadrupole_splitting_mm_per_s": -1.2, "Vzz_1e21_V_per_m2": 14.5, "asymmetry": 0, "Vzz_axis": "along c"}}}, "ground_state": {"method": "r²SCAN", "program": "dft", "energy_above_hull_meV_per_atom": 92, "magnetic_order": "none"}, "notes_on_the_results": {"notes": ["By Löwdin's projections, Sn's valence shell holds 1.30 s and 2.61 p electrons, of which the p orbital along the axis of Vzz holds 0.74 electrons, and the two across it 0.93 each on average. These counts move charge from anions to cations, so they compare only between sites with like neighbours, and to about 0.03 electron. In our tests an imbalance of under 0.2 electron followed the gradient poorly. In a few test crystals an s electron was worth about +3.6 mm/s of shift, and a p electron −0.4."]}, "run_times": {"this_property": ["r²SCAN single point with electric field gradients (4 atoms, 12,312 k-points): 16 s on 16 vCPUs (AMD EPYC).", "r²SCAN single point with electric field gradients (4 atoms, 5,096 k-points): 20 s on 4 vCPUs (AMD EPYC).", "r²SCAN single point (4 atoms, 2,662 k-points): 17 s on 4 vCPUs (AMD EPYC).", "Together these used 6.7 vCPU-minutes."]}}